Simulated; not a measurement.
{"formula": "FeNi5Al6", "space_group": "Cmmm", "property": "plasma frequency and Fermi velocity", "method": {"name": "r²SCAN", "program": "The DFT code and BoltzTraP2 26.3.1", "known_error": "In our tests on 28 metals, its plasma frequencies missed the measured ones by 13% in the median and were mostly too high, most of all in the magnets Fe and FeSn, at 1.7 and 2.6 times the measured."}, "notes": ["BoltzTraP2 interpolated the bands from 4450 irreducible k-points. The sums over the Fermi surface are at 300 K, without spin–orbit coupling. The plasma frequency is Drude's, unscreened. All electrons are taken to have one mean free path λ, which isn't calculated. Correlations that make electrons heavier are left out.", "These are the figures of the magnetic order that is given, and can change much with that order.", "The remaining notes are on the crystal's structure and ground state.", "r²SCAN puts the magnetic metals Cr, Fe and Co too low in energy beside many of their compounds, so one that has been made can seem unstable, most of all where that element is among its competing phases.", "r²SCAN can give a metal moments that are too large, or that the real one lacks, and can choose the wrong order."], "values": {"plasma_frequency_eV": 5.71, "rms_fermi_velocity_1e5_m_per_s": 6.39, "resistivity_times_mean_free_path_1e-16_ohm_m2": 10.0, "lowest_plasma_frequency_eV": 5.53, "highest_plasma_frequency_eV": 5.95, "resistivity_times_mean_free_path_along_best_axis_1e-16_ohm_m2": 9.28, "resistivity_times_mean_free_path_along_worst_axis_1e-16_ohm_m2": 10.7, "spin_polarisation_of_current_percent": 43}, "structure": {"cell": {"a": 4.042, "b": 12.132, "c": 5.767}, "sites": [["Fe", "2a", 0, 0, 0], ["Ni", "2d", 0, 0, 0.5], ["Ni", "4i", 0, 0.3308, 0], ["Ni", "4j", 0, 0.3306, 0.5], ["Al", "4l", 0, 0.5, 0.2491], ["Al", "8n", 0, 0.1653, 0.2496]], "relaxed_in": "r²SCAN", "starting_structure": "a calculated one from the Alexandria database"}, "ground_state": {"method": "r²SCAN", "program": "dft", "energy_above_hull_meV_per_atom": 10, "magnetic_order": "ferromagnetic"}, "notes_on_the_results": {"notes": ["The plasma frequency is 5.95 eV along a, 5.64 along c and 5.53 along b, with a root mean square of 5.71.", "The resistivity times λ is 9.28 × 10⁻¹⁶ Ω m² along a, 10.2 along c and 10.7 along b, with a harmonic mean of 10.0.", "The mean plasma frequency is 4.82 eV for the majority spin and 3.06 eV for the minority spin, which add in squares. In these sums the two spins have 0.20 and 0.16 states per eV and atom, with root-mean-square velocities of 7.33 and 5.05 × 10⁵ m/s. With one relaxation time, the current's spin polarisation is 43%, in favour of the majority spin."]}, "run_times": {"this_property": ["r²SCAN single point with band energies, 21 runs (12 atoms, 576 k-points, spin-polarised): from 21 s (bands at 102 k-points) to 32 s (bands at 320 k-points) on 16 vCPUs (AMD EPYC), summing to 9.7 min.", "BoltzTraP2, band interpolation and Boltzmann transport, 4 runs (12 atoms, 15 bands): from 21 s (102 irreducible k-points) to 43 s (1,672 irreducible k-points) on 4 vCPUs (AMD EPYC), summing to 1.8 min.", "BoltzTraP2, band interpolation and Boltzmann transport (12 atoms, 15 bands, 4,450 irreducible k-points): 2.2 min on 32 vCPUs (AMD EPYC).", "Together these used 3.9 vCPU-hours."]}}